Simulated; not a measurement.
{"formula": "SrNiSn4", "space_group": "Cmcm", "property": "Bader charges", "method": {"name": "r²SCAN, with Bader's analysis of the density", "program": "our DFT code", "known_error": "In our tests on over 100 crystals, our DFT code's and VASP's mean charges of an element differed by 0.01 e in the median, and by about 0.3 e at most, in perchlorates, where our DFT code's match a calculation with all the electrons."}, "notes": ["Sites are numbered by element in the order of the structure's list, and are given only where an element's atoms differ by 0.05 e or more.", "A Bader charge is not an oxidation state: in a salt it's usually smaller, and in an alloy it also counts how the atoms share the space.", "Our own script averages the atoms' charges, and gives any maximum of the density on a bond between two like atoms of a non-metal or metalloid to those atoms.", "Electrons between the atoms, as in an electride, count as an atom's unless the density has a maximum there.", "The values leave out spin–orbit coupling.", "The remaining notes are on the crystal's structure and ground state.", "r²SCAN puts grey tin, the reference for Sn, about 0.1 eV per atom too far below white tin, the metal (against the real difference in Mehl et al., arXiv:2010.07168). So a metal's formation energy can be about 0.1 eV too high for each Sn atom, as our fit to measured intermetallics also finds, with a wide scatter. That changes its energy above the hull only where elemental Sn is a competing phase."], "values": {"mean_charges_e": {"Sr": 1.35, "Ni": -0.5, "Sn": -0.21}, "charges_of_unlike_sites_e": {"Sn1": -0.41, "Sn2": -0.12, "Sn3": -0.16}, "mean_basin_volumes_Å3": {"Sr": 19.7, "Ni": 16.1, "Sn": 27.9}}, "structure": {"cell": {"a": 4.446, "b": 18.52, "c": 7.166}, "sites": [["Sr", "4c", 0, 0.3849, 0.25], ["Ni", "4c", 0, 0.7131, 0.25], ["Sn", "4a", 0, 0, 0], ["Sn", "4c", 0, 0.5747, 0.25], ["Sn", "8f", 0, 0.193, 0.0403]], "relaxed_in": "r²SCAN", "starting_structure": "a calculated one from the Alexandria database"}, "ground_state": {"method": "r²SCAN", "program": "our DFT code", "energy_above_hull_meV_per_atom": 68, "magnetic_order": "none"}, "run_times": {"this_property": ["Our DFT code, r²SCAN single point with Bader charges (12 atoms, 360 k-points): 16 s on 16 vCPUs (AMD EPYC)."]}}